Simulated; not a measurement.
{"formula": "Ba3Fe3NbSi2O14", "space_group": "P321", "property": "a calculation that gave no result", "of": {"calculation": "magnetocrystalline anisotropy", "settings": {"functional": "r2SCAN", "self-consistent": false}}, "method": {"name": "magnetocrystalline anisotropy, for the crystal as relaxed in r²SCAN+U (U = 2.5 eV on Fe)", "program": "dft"}, "notes": ["The remaining notes are on the crystal's structure and ground state.", "In our tests on oxides, the gap in r²SCAN with a U missed measured ones by 0.5 eV on average, and was about as often too wide as too narrow.", "r²SCAN+U can choose the wrong magnetic order, or give one to a crystal that really has none."], "caution": "The crystal's structure or ground state is in some doubt; see the notes after the results.", "structure": {"cell": {"a": 8.577, "c": 5.249}, "sites": [["Ba", "3e", 0.4317, 0, 0], ["Fe", "3f", 0.7478, 0, 0.5], ["Nb", "1a", 0, 0, 0], ["Si", "2d", "1/3", "2/3", 0.5234], ["O", "2d", "1/3", "2/3", 0.219], ["O", "6g", 0.1007, 0.2158, 0.2239], ["O", "6g", 0.1769, 0.7016, 0.6476]], "relaxed_in": "r²SCAN+U (U = 2.5 eV on Fe)", "starting_structure": "a calculated one from the Materials Project"}, "ground_state": {"method": "r²SCAN+U", "program": "dft", "energy_above_hull_meV_per_atom": 3, "magnetic_order": "ferrimagnetic", "kind_of_order_is_decided_in_this_method": false}, "notes_on_the_results": {"notes": ["The anisotropy is not settled, since the spins' response to spin–orbit coupling comes out unstable. An unstable response may be the method's fault, or the calculated collinear order may be no minimum.", "The remaining notes are on the crystal's structure and ground state.", "The magnetic order is undecided, since most of the net moment is that of Fe spins, alone or in chains or layers, on which the other spins' couplings largely cancel, and no order was obtained that differs only in that these alternate.", "A non-collinear magnetic order, of which none was calculated, is likely to be lower."]}, "run_times": {"this_calculation": ["r²SCAN single point with force-theorem magnetic anisotropy, stopped by an error, 3 runs (23 atoms, 36 k-points, spin-polarised): 44 to 77 s each on 16 vCPUs, summing to 3.1 min."]}}